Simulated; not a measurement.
{"formula": "Bi2MnCl8", "space_group": "C2/m", "property": "band gap", "method": {"name": "HSE06, without phonons or spin–orbit coupling, but for the values that name the coupling", "program": "dft", "known_error": "In our tests on 44 magnetic insulators of 3d metals, HSE06 missed the measured gap, mostly an edge of absorption, by 0.7 eV on average, and was usually too wide."}, "notes": ["The least direct gap is taken within one spin.", "HSE06's band edges were sought on its k-mesh, at points where the ground state's bands lie at or near their edges, and where its own levels pointed to a narrower gap. So a place that symmetry doesn't fix is usually taken from those bands, and is only rough.", "Excitations within a partly filled d shell can absorb light far below this gap.", "That is with the moments along c, and is only an estimate, since a magnet's band edges may be other states in the two methods.", "Coordinates of k are in the reciprocal axes of the conventional cell.", "The remaining notes are on the crystal's structure and ground state.", "r²SCAN+U+rVV10 can choose the wrong magnetic order, or give one to a crystal that really has none."], "caution": "The crystal's structure or ground state is in some doubt; see the notes after the results.", "structure": {"cell": {"a": 19.57, "b": 3.89, "c": 7.309, "beta": 94.72}, "sites": [["Bi", "4i", 0.3447, 0, 0.6703], ["Mn", "2a", 0, 0, 0], ["Cl", "4i", 0.1029, 0, 0.5301], ["Cl", "4i", 0.129, 0, 0.0319], ["Cl", "4i", 0.2642, 0, 0.3157], ["Cl", "4i", 0.5087, 0, 0.2296]], "relaxed_in": "r²SCAN+U+rVV10 (U = 1.7 eV on Mn)", "starting_structure": "a calculated one from the Alexandria database"}, "values": {"band_gap_eV": 3.47, "gap_type": "indirect", "valence_top_at": "near k = (1, 0.42, 0)", "conduction_bottom_at": "zone-boundary point k = (1, 0, −0.5)", "least_direct_gap_eV": 3.5, "least_direct_gap_at": "zone-boundary point k = (1, 0, −0.5)", "band_gap_with_spin_orbit_eV": 2.67, "sizes_of_the_largest_moments_within_atomic_spheres_μB": {"Mn": 4.49}}, "ground_state": {"method": "r²SCAN+U+rVV10", "program": "dft", "energy_above_hull_meV_per_atom": 15, "band_gap_eV": 2.78, "band_gap_with_spin_orbit_eV": 1.98, "magnetic_order": "ferromagnetic", "kind_of_order_is_decided_in_this_method": false}, "notes_on_the_results": {"notes": ["Both edges belong to the majority spin.", "The gap with spin–orbit coupling is HSE06's, less the 0.80 eV that the coupling takes from the gap in r²SCAN+U+rVV10 on this structure.", "The remaining notes are on the crystal's structure and ground state.", "The crystal's relaxation moved far from the starting structure.", "The magnetic order is undecided, since the lowest states are too close to rank with confidence."]}, "run_times": {"this_property": ["HSE06 single point with band energies (11 atoms, 36 k-points, bands at 5 k-points, spin-polarised): 42 s on 16 vCPUs (Intel Xeon)."]}}